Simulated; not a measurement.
{"formula": "SrCa2O3", "space_group": "P-3m1", "property": "point defect", "of": {"defect": "F on O's site", "site": ["O", "1b", 0, 0, 0.5]}, "method": {"name": "HSE06 supercell at one k-point, with the atoms held where r²SCAN left them after a search in PBEsol, and corrected for its size", "program": "VASP 6.6.1, with our DFT code for the band gap and the permittivities, and pydefect 0.10.1 for the correction"}, "notes": ["Only the nearest neighbours are listed, so longer bonds may be left out.", "The remaining notes are on the crystal's structure and ground state.", "The gap in r²SCAN is typically 20 to 30% too narrow, by our tests."], "caution": "Some of these results are doubtful; see the notes after them.", "values": {"host_band_gap_eV": 5.0, "stable_charges": [1, 0], "transition_levels": [{"charges": "+1/0", "above_valence_band_eV": 4.97, "below_conduction_band_eV": 0.03, "kind": "shallow donor"}]}, "structure": {"cell": {"a": 3.474, "c": 8.536}, "sites": [["Sr", "1a", 0, 0, 0], ["Ca", "2d", "1/3", "2/3", 0.3401], ["O", "1b", 0, 0, 0.5], ["O", "2d", "1/3", "2/3", 0.8198]], "relaxed_in": "r²SCAN", "starting_structure": "a calculated one from the Open Quantum Materials Database"}, "ground_state": {"method": "r²SCAN", "program": "our DFT code", "energy_above_hull_meV_per_atom": 25, "magnetic_order": "none"}, "notes_on_the_results": {"notes": ["Charges from +1 to −1 were calculated, in a supercell of 54 atoms whose images lie 10.4 Å apart. There, at one mean-value k-point, away from Γ, VASP relaxed ten defect structures with PBEsol, and then, with r²SCAN, the best at each charge that the defect held. A relaxation stops, often at its first step in the second functional, once it is predicted to gain under 4 meV more in the first or 8 meV in the second, and that gain is counted. One that runs out of steps may have up to 50 meV left. The size correction (after Kumagai and Oba) uses a static permittivity of 15.2 to 15.3 by axis. Of two sites it is on the one that is lowest at a charge of +1, by 0.02 eV in PBEsol. Its other charges were started only there, and on another site its levels may differ.", "VASP then ran HSE06 on two of the defect's structures and on the perfect cell, with the atoms held. Those are the states that were stable in r²SCAN or might become so, and the hybrid hasn't tested any other charge. The valence-band top is the perfect cell's highest level, moved by r²SCAN's step from its k-point to the true top, and the gap of 5.0 eV is HSE06's by our DFT code.", "As the Fermi level rises through the gap, the defect's charge goes from +1 to 0. (+1/0) is shallow: no deeper state of its electron was found, and a hydrogen-like model with a calculated band mass of 0.55 free-electron masses binds it by roughly 0.032 eV. No negative state was found to be stable in the gap.", "Counting from the valence-band top, the study from r²SCAN's energies, in the same gap, has (+1/0) shallow, about 0.032 eV from the conduction-band bottom by a hydrogen-like model.", "At a charge of +1, it has 6 Ca at 2.53 Å, where O had 6 Ca at 2.43 Å.", "In HSE06 some of the charge is in a band at a charge of 0, so that state is left out.", "At a charge of −1 the extra electrons spread widely from each of the search's usual starting structures that settled in PBEsol, whose conduction band lies too low. So three distorted starting structures were relaxed again at a k-point where that band lies 0.55 eV higher. None gave a settled structure with those electrons localised in the gap. A DX centre isn't ruled out.", "These further numbers aren't settled. A state at a charge of 0 isn't counted, since some of the charge is in a band. If it is counted, then by HSE06's own states, at +1 and 0, (+1/0) lies 0.00 eV inside the conduction band. The energy of so spread an electron depends on the cell. At its one k-point, the perfect crystal's lowest empty level lies 0.36 eV above the conduction-band bottom, and the electron gains up to 0.16 eV by exchange with itself.", "A shallow level's depth isn't the hybrid's own, since the model takes its mass and permittivity from the study in r²SCAN. HSE06 often makes so wide a gap too narrow, by a few tenths of an eV or, in the widest, by over 2 eV, so levels may lie further from one edge or both than is given, and one just inside the true gap may be missed."], "on_the_method": {"known_error": "Twenty donors' levels were 0.13 eV from measured ones on average, but the eight deeper than 0.1 eV were 0.3 off and the worst 1.2."}}, "run_times": {"this_property": ["Our DFT code, r²SCAN single point (6 atoms, 144 k-points): 4 s on 4 vCPUs (AMD EPYC).", "Our DFT code, HSE06 single point with band energies (6 atoms, 81 k-points, bands at 1 k-point): 15 s on 16 vCPUs (AMD EPYC).", "Our DFT code, r²SCAN single point with band energies (6 atoms, 243 k-points, bands at 4 k-points): 5 s on 4 vCPUs (AMD EPYC).", "Our DFT code, r²SCAN DFPT Γ-point phonons, permittivity and Born charges with their ground state (6 atoms, 144 k-points, further k-points of its own for the field's response): 31 s on 4 vCPUs (AMD EPYC).", "pydefect, finite-size charge corrections, 10 runs: 2 to 3 s each on 4 vCPUs (AMD EPYC), summing to 21 s.", "Its runs, timed or not, include those on the perfect crystal, and the semilocal search for the defect's structures."]}}